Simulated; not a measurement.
{"formula": "AgCrF4", "space_group": "P2_1/c", "property": "dielectric response", "method": {"name": "r²SCAN+U (U = 1 eV on Cr) finite displacements for the vibrations and the Born charges, by forces and Berry phases, and HSE06 perturbation theory for the electronic permittivity, at 0 K, in its magnetic order", "program": "dft", "known_error": "In our tests of this method on magnetic insulators in which HSE06 gave a value, most of them with a U, the electronic permittivity was typically 5% from the measured one (12 crystals, whose mean errors reached 10%), and the static one typically 7% (15, many measured at room temperature, whose mean errors reached 21%)."}, "notes": ["Perturbation theory here doesn't take r²SCAN with spin, so the electronic permittivity is HSE06's, on the same structure.", "The indices and the reflectance, at normal incidence, hold well below the gap and above the vibrations, and the polarisability is by Clausius and Mossotti's relation. A single permittivity is a mean over directions, and the single index and the reflectance follow from the mean electronic permittivity. The principal indices are listed lowest first, and the birefringence is their spread.", "Tensors have x along a and y in the plane of a and b, and a Born tensor is that of the atom at its site's listed position, with a row for each direction of the field. An element's sites are numbered in the structure's order.", "The listed frequencies are harmonic, at Γ and transverse, with each degenerate set given once. Stability away from Γ wasn't calculated.", "The remaining notes are on the crystal's structure and ground state.", "In our tests on five chlorides and bromides, the gap in r²SCAN with a U was up to 1.5 eV too narrow. We have tested no fluoride, whose gap may be several eV too narrow.", "r²SCAN+U can choose the wrong magnetic order, or give one to a crystal that really has none."], "caution": "Some of these results are doubtful; see the notes after them.", "values": {"static_permittivity": null, "electronic_permittivity": 2.7, "ionic_permittivity": null, "refractive_index": 1.64, "principal_refractive_indices": [1.616, 1.634, 1.676], "birefringence": 0.059, "reflectance_below_the_gap": 0.059, "electronic_polarisability_Å3_per_formula_unit": 6.66, "static_permittivity_tensor": null, "electronic_permittivity_tensor": [[2.76, 0, 0.09], [0, 2.67, 0], [0.09, 0, 2.66]], "born_charges_e": [{"site": "Ag", "mean": 1.38, "tensor": [[1.39, 0.32, 0.13], [0.28, 1.35, 0.02], [0.09, 0, 1.39]]}, {"site": "Cr", "mean": 3.37, "tensor": [[3.42, -0.14, 0.17], [0.04, 3.31, -0.33], [0.25, 0.09, 3.38]]}, {"site": "F1", "mean": -1.19, "tensor": [[-1.67, 0.37, -0.31], [0.48, -0.96, 0.04], [-0.33, -0.04, -0.94]]}, {"site": "F2", "mean": -1.18, "tensor": [[-0.73, -0.07, 0.16], [-0.06, -1.37, 0.74], [0.16, 0.76, -1.44]]}], "infrared_active_frequencies_cm-1": [16, 27, 68, 70, 116, 136, 158, 202, 213, 221, 234, 283, 293, 297, 307, 434, 450, 502, 507, 541, 558], "permittivity_that_each_adds": null, "other_optical_frequencies_cm-1": [106, 154, 167, 197, 209, 292, 297, 322, 461, 499, 528, 594], "highest_polar_longitudinal_frequency_cm-1": 672}, "structure": {"cell": {"a": 5.975, "b": 4.957, "c": 5.253, "beta": 97.3}, "sites": [["Ag", "2a", 0, 0, 0], ["Cr", "2d", 0.5, 0, 0.5], ["F", "4e", 0.2014, 0.1201, 0.4154], ["F", "4e", 0.4104, 0.8167, 0.7958]], "relaxed_in": "r²SCAN+U (U = 1 eV on Cr)", "starting_structure": "a calculated one, made by putting other elements into a structure from the Materials Project or the Crystallography Open Database and relaxing it with the learned potential PET-OMat"}, "ground_state": {"method": "r²SCAN+U", "program": "dft", "energy_above_hull_meV_per_atom": 13, "magnetic_order": "ferromagnetic", "kind_of_order_is_decided_in_this_method": false}, "notes_on_the_results": {"notes": ["The static permittivity is too unsure to count as a result. A polar vibration, at 16 cm⁻¹, is too near zero to tell whether the crystal would distort, since for such a vibration a real frequency under 20 cm⁻¹ can't be told from an imaginary one. As calculated, the static permittivity would be 17.2 along b, and from 7.10 to 18.5 in the plane of a and c, with a mean of 14.3. The polar vibrations' mean frequency, weighted by what each adds and taken over inverse squares, is only roughly 23 cm⁻¹.", "The lowest optical vibration's kinetic energy is 88% Ag, and the highest one's 100% F.", "The structure's symmetry forbids piezoelectricity.", "For comparison, the crystal was relaxed again and calculated wholly in PBEsol, with a U of 2.8 eV on Cr. Its volume there is 0.1% smaller. Its gap on the k-mesh is then 1.20 eV. That gives a mean electronic permittivity of 3.33 and no firm static one, with the lowest vibration at 12 cm⁻¹. That relaxation, and any run in PBEsol with phonons or Berry phases, count in this record's times, but not in its values.", "The remaining notes are on the crystal's structure and ground state.", "The crystal's relaxation moved far from the starting structure.", "The magnetic order is undecided, since the lowest states are too close to rank with confidence.", "The gap depends on the order: in r²SCAN+U and on the same k-points, another state, with opposed spins and no net moment, has a gap that is 0.44 eV wider."]}, "run_times": {"this_property": ["r²SCAN+U finite-difference Γ-point phonons with their ground state (12 atoms, 90 k-points, spin-polarised): 1.9 min on 16 vCPUs (AMD EPYC).", "r²SCAN+U single point with Berry-phase polarisation, 19 runs (12 atoms, 180 k-points, spin-polarised): 11 to 26 s each on 16 vCPUs (AMD EPYC), summing to 5.9 min.", "HSE06 single point (12 atoms, 36 k-points, spin-polarised): 17 s on 16 vCPUs (AMD EPYC).", "HSE06 DFPT permittivity and Born charges with their ground state (12 atoms, 36 k-points, further k-points of its own for the field's response, spin-polarised): 4.1 min on 16 vCPUs (AMD EPYC).", "PBEsol+U single point, 2 runs (12 atoms, spin-polarised): 14 s (60 k-points) and 32 s (250 k-points) on 4 vCPUs (AMD EPYC).", "PBEsol+U relaxation (12 atoms, 60 k-points, spin-polarised, 6 steps): 25 s on 4 vCPUs (AMD EPYC).", "PBEsol+U single point with band energies, 2 runs (12 atoms, 250 k-points, spin-polarised): 10 s (bands at 21 k-points) and 15 s (bands at 127 k-points) on 16 vCPUs (AMD EPYC).", "PBEsol+U DFPT Γ-point phonons, permittivity and Born charges with their ground state (12 atoms, 160 k-points, further k-points of its own for the field's response, spin-polarised): 1.8 min on 16 vCPUs (AMD EPYC).", "Together these used 3.9 vCPU-hours."]}}